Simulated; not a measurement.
{"formula": "KAs4O6At", "space_group": "P6/mmm", "property": "refractive index and optical absorption", "method": {"name": "r²SCAN+rVV10 by independent particles, moved to HSE06's gap, without excitons, local fields, phonons or spin–orbit coupling", "program": "dft", "known_error": "In our tests on 54 crystals with direct gaps over 1.2 eV, it missed the refractive index measured below the gap by 3% on average, while Abbe numbers were about a quarter too high, and absorption near the edge was often only half the measured."}, "notes": ["Local fields would lower the index and the absorption most for light polarised perpendicular to its layers. In our tests on four layered semiconductors, that index less the one within the layers was 0.2 to 0.6 too high, so a large birefringence may be half the real one, and a small one many times too small or of the wrong sign. If p, d or f levels of At form a band edge, spin–orbit coupling mixes them, which can shrink the spread between polarisations.", "The onsets share the error of HSE06's gap. We have no test against measurement on compounds of Po or At, and in our tests on 56 of Tl, Pb or Bi, HSE06 without spin–orbit coupling missed the measured gap by 0.5 eV on average, and was usually too wide.", "The remaining notes are on the crystal's structure and ground state.", "Nearly all the compounds of At from which the hull is built are copies of like elements' compounds, so a missing competing phase is likelier than usual.", "Spin–orbit coupling, left out unless a result names it, is strong in At. In our r²SCAN tests it raised four astatides' formation energies by 0.2 eV per At atom, lowered KAtF₄'s by as much, and narrowed the astatides' gaps by up to 0.9 eV.", "The gap in r²SCAN+rVV10 is typically 20 to 30% too narrow, by our tests.", "With spin–orbit coupling a gap in r²SCAN+rVV10 is usually too narrow, so it needn't be nearer the real one than the gap without."], "caution": "Some of these results are doubtful; see the notes after them.", "values": {"refractive_index_at_long_wavelengths": 2.13, "electronic_permittivity": 4.55, "refractive_index_at_589_nm": 2.23, "refractive_index_at_589_nm_by_polarisation": {"across c": 2.3, "along c": 2.09}, "birefringence_at_long_wavelengths": 0.167, "birefringence_at_589_nm": 0.204, "abbe_number": 15, "onset_of_direct_absorption_at_1_per_μm_eV": 3.75, "onset_above_band_gap_eV": 0.45, "onset_of_direct_absorption_at_10_per_μm_eV": 3.8, "direct_absorption_at_589_nm_per_μm": 0, "efficiency_of_an_ideal_solar_cell_0.5_μm_thick_by_direct_absorption_percent": 0.3}, "structure": {"cell": {"a": 5.281, "c": 9.143}, "sites": [["K", "1a", 0, 0, 0], ["As", "4h", "1/3", "2/3", 0.2797], ["O", "6i", 0.5, 0, 0.173], ["At", "1b", 0, 0, 0.5]], "relaxed_in": "r²SCAN+rVV10", "starting_structure": "a guess, made by putting other elements into another crystal's structure, with its cell estimated from like compounds, by learned potentials and a fit to DFT's volumes"}, "ground_state": {"method": "r²SCAN+rVV10", "program": "dft", "energy_above_hull_meV_per_atom": 0, "magnetic_order": "none"}, "notes_on_the_results": {"notes": ["Every transition is moved up by 0.53 eV, which makes the least direct gap 3.75 eV, as in HSE06. The band gap in HSE06 is 3.30 eV, and without phonons nothing is absorbed between the two.", "The transition across r²SCAN+rVV10's least direct gap, at M, is allowed: its Kane energy 2|p|²/m is 2.94 eV, as a mean over polarisations (4.4 across c and 0.00 along c).", "Some polarisation reaches 1 per μm at 3.75 eV, and at 3.92 eV all of them do, a spread of 0.16 eV. By axis, it is first reached at 3.75 eV across c and 3.92 eV along c.", "Up to 11 eV, the mean ε₂, smoothed by 0.1 eV, has peaks of 3.9 at 4.0 eV, 9.7 at 5.2 eV, 5.4 at 6.9 eV and 4.5 at 7.6 eV.", "Spin–orbit coupling, which is left out, narrows the least direct gap by 0.28 eV, and may move the onsets by as much."]}, "run_times": {"this_property": ["HSE06 single point with band energies (12 atoms, 75 k-points, bands at 6 k-points): 49 s on 16 vCPUs (Intel Xeon).", "r²SCAN+rVV10 single point with independent-particle optics, 2 runs (12 atoms, 81 k-points): 26 s (1 k-point for the optics, 22 empty bands) and 5.3 min (44 empty bands, k·p interpolation between the k-points) on 4 vCPUs (Intel Xeon).", "Together these used 36 vCPU-minutes."]}}